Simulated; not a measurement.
{"formula": "C6H4BrNO", "space_group": "P2_1/c", "property": "spin–orbit splittings at the band edges", "method": {"name": "r²SCAN with spin–orbit coupling", "program": "dft", "known_error": "In our tests on 11 semiconductors with no atom heavier than tellurium, r²SCAN's split-off energies were typically 5% under the measured ones (in Carrier and Wei, arXiv:cond-mat/0403409), while its gaps are usually too narrow, and its spin splittings have had only one test against measurement (Sakano et al., arXiv:1205.3005)."}, "notes": ["The bands, and so the gap, were made self-consistent with spin–orbit coupling, with no atom moved.", "The crystal has an inversion, which with time reversal keeps every level twofold, so no band's spins are split.", "Coordinates of k are in the reciprocal axes of the conventional cell.", "The remaining notes are on the crystal's structure and ground state.", "In a crystal of molecules, the gap in r²SCAN+rVV10 was typically 35 to 45% narrower than by G₀W₀ in our tests."], "structure": {"cell": {"a": 15.007, "b": 6.179, "c": 6.556, "beta": 97.51}, "sites": [["C", "4e", 0.078, 0.1444, 0.1495], ["C", "4e", 0.1615, 0.2278, 0.65], ["C", "4e", 0.1611, 0.0031, 0.6404], ["C", "4e", 0.2431, 0.6033, 0.1462], ["C", "4e", 0.3132, 0.2417, 0.6679], ["C", "4e", 0.3217, 0.0174, 0.6606], ["H", "4e", 0.0884, 0.5321, 0.6647], ["H", "4e", 0.0978, 0.5825, 0.1302], ["H", "4e", 0.246, 0.7212, 0.641], ["H", "4e", 0.3868, 0.5591, 0.1653], ["O", "4e", 0.0037, 0.2247, 0.1347], ["N", "4e", 0.2373, 0.1535, 0.1635], ["Br", "4e", 0.4191, 0.0821, 0.1878]], "relaxed_in": "r²SCAN+rVV10", "starting_structure": "a measured one from the Crystallography Open Database"}, "values": {"r²SCAN_gap_without_the_coupling_eV": 2.91, "r²SCAN_gap_with_the_coupling_eV": 2.91, "valence_top_at": "near k = (0.21, 0.5, 0.38)", "conduction_bottom_at": "near k = (0.42, 0, 0)", "valence_spin_splitting_meV": 0, "valence_spin_splitting_coefficient_α_eV_Å": 0, "conduction_spin_splitting_meV": 0, "conduction_spin_splitting_coefficient_α_eV_Å": 0}, "ground_state": {"method": "r²SCAN+rVV10", "program": "dft", "energy_above_hull_meV_per_atom": 367, "magnetic_order": "none"}, "notes_on_the_results": {"notes": ["Without the coupling, neither edge is a threefold level that lies clear of the other bands, so no split-off energy is given.", "The remaining notes are on the crystal's structure and ground state.", "Its volume ends 7% smaller than in the measured structure from which it began. The calculation leaves out thermal and zero-point expansion."]}, "run_times": {"this_property": ["r²SCAN single point, 2 runs (52 atoms): 9 s (18 k-points) and 13 s (60 k-points) on 16 vCPUs (Intel Xeon).", "r²SCAN single point with band energies, 2 runs (52 atoms, 18 k-points): 16 s (bands at 42 k-points) and 18 s (bands at 57 k-points) on 16 vCPUs (AMD EPYC).", "r²SCAN+SOC single point with band energies (52 atoms, 18 k-points, with a search for the band edges over many further k-points): 21 s on 16 vCPUs (AMD EPYC).", "Together these used 21 vCPU-minutes."]}}